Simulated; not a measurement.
{"formula": "Ru(NH3)4(HSO3)2", "space_group": "P2_1/c", "property": "band gap", "method": {"name": "HSE06, without phonons or spin–orbit coupling, but for the values that name the coupling", "program": "dft", "known_error": "In our tests on crystals of molecules or rare-gas atoms, HSE06's gap was 2 to 4.6 eV narrower than our G₀W₀'s and 3.8 narrower than one measured band gap, though 0.3 above one edge of absorption."}, "notes": ["If this gap lies between the filled and the empty d levels of Ru, excitations within that shell can absorb light far below it.", "Coordinates of k are in the reciprocal axes of the conventional cell."], "structure": {"cell": {"a": 6.148, "b": 6.864, "c": 11.573, "beta": 115.68}, "sites": [["Ru", "2a", 0, 0, 0], ["O", "4e", 0.0507, 0.0956, 0.6425], ["O", "4e", 0.2998, 0.7175, 0.3726], ["O", "4e", 0.3217, 0.6103, 0.0575], ["N", "4e", 0.1735, 0.1878, 0.9176], ["N", "4e", 0.3162, 0.0082, 0.1786], ["H", "4e", 0.0906, 0.1814, 0.3845], ["H", "4e", 0.1776, 0.1194, 0.8404], ["H", "4e", 0.2234, 0.5327, 0.0903], ["H", "4e", 0.3299, 0.1367, 0.2251], ["H", "4e", 0.3469, 0.2193, 0.9808], ["H", "4e", 0.3204, 0.5982, 0.7415], ["H", "4e", 0.4711, 0.501, 0.6673], ["S", "4e", 0.1412, 0.7398, 0.9358]], "relaxed_in": "r²SCAN+rVV10", "starting_structure": "a measured one from the Crystallography Open Database"}, "values": {"band_gap_eV": 4.5, "gap_type": "indirect, but nearly direct", "valence_top_at": "zone-boundary point k = (0.5, 0, 0)", "conduction_bottom_at": "Γ", "least_direct_gap_eV": 4.53, "least_direct_gap_at": "Γ", "band_gap_with_spin_orbit_eV": 4.49}, "ground_state": {"method": "r²SCAN+rVV10", "program": "dft", "energy_above_hull_meV_per_atom": 64, "band_gap_eV": 3.01, "magnetic_order": "none"}, "notes_on_the_results": {"notes": ["The gap with spin–orbit coupling is HSE06's, less the 0.01 eV that the coupling takes from the gap in r²SCAN on this structure."]}, "run_times": {"this_property": ["HSE06 single point with band energies (54 atoms, 12 k-points, bands at 6 k-points): 14 s on 16 vCPUs (AMD EPYC).", "r²SCAN single point, 2 runs (54 atoms): 4 s (24 k-points) and 21 s (90 k-points) on 16 vCPUs.", "r²SCAN single point with band energies, 2 runs (54 atoms, 24 k-points): 7 s (bands at 25 k-points) and 31 s (bands at 74 k-points) on 16 vCPUs.", "r²SCAN+SOC single point with band energies (54 atoms, 24 k-points, with a search for the band edges over many further k-points): 25 s on 16 vCPUs (Intel Xeon).", "Together these used 27 vCPU-minutes.", "Of these, the runs added for a study of the band edges with spin–orbit coupling (methods run: r²SCAN, r²SCAN+SOC) used 23 vCPU-minutes.", "A calculation may also rest on runs that weren't added for it."]}}